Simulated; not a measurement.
{"formula": "Ba2Zn6Ga3", "space_group": "P-62m", "property": "orbital make-up of the electronic states", "method": {"name": "r²SCAN, with Löwdin's projections of the states", "program": "our DFT code", "known_error": "In our tests on 61 crystals, our DFT code and VASP agreed within 0.05 eV on a centre and 1 point on a share nine times in ten, but another choice of orbitals often changes a share by 10 to 60% of itself, and typically moves a centre by 0.1 eV, or by 0.3 for an early metal's d and 0.7 for a metal's p."}, "notes": ["Our DFT code projects the states on free atoms' orbitals, made orthogonal by Löwdin's method, and our own script averages over energy, so counts and shares are approximate.", "A shell's centre is the mean energy of the middle 80% of its filled states, over all its element's atoms, and its marks are the means around their 10% and 90% points. Its count includes its share of the bonds, so a formally empty shell has one too.", "In our tests against measurement (in arXiv:1505.05245 and arXiv:2007.11150), r²SCAN put the d states of Zn and Cd 1.6 to 3.2 eV too high.", "Energies are from the Fermi level, and states are counted down to −17 eV. A shell may have gaps between its marks, so its centre is a mean and needn't be a level. Weight in a distant band can pull a mark far out, and the centre too.", "Densities of states are of both spins, and are converged to about 5%, except beside narrow peaks and in dips. Those at the Fermi level are averaged over about 0.1 eV, so beside a steep edge they take in its tail.", "The rest of the states lies in shells that aren't named, such as most elements' outer s, or in no orbital, as between the atoms. Most metals' empty p shells aren't projected on, so their neighbours' counts and shares take in part of that weight.", "The empty d shell of Ba is projected on for the shares, and not for the counts.", "The d shell of Ba is wide enough to take in part of the neighbours' states, so its weight at the Fermi level can be too high.", "These states are calculated without spin–orbit coupling, which would split Ba 5p."], "values": {"filled_shells": {"Ba 5p": {"electrons_per_atom": 6.0, "centre_eV": -13.41, "lower_mark_eV": -13.6, "upper_mark_eV": -12.6}, "Zn 3d": {"electrons_per_atom": 10.0, "centre_eV": -7.24, "lower_mark_eV": -7.7, "upper_mark_eV": -6.9}, "Ga 4s": {"electrons_per_atom": 1.6, "centre_eV": -6.05, "lower_mark_eV": -8.4, "upper_mark_eV": -2.5}, "Ga 4p": {"electrons_per_atom": 3.4, "centre_eV": -1.99, "lower_mark_eV": -6.4, "upper_mark_eV": -0.3}}, "states_at_the_fermi_level_per_eV_per_atom": 0.45, "mean_states_per_eV_per_atom_in_ranges_from_the_fermi_level": {"−1.5 to 0 eV": 0.49, "−0.3 to 0 eV": 0.51, "0 to 0.3 eV": 0.4, "0 to 1.5 eV": 0.29}, "shares_at_the_fermi_level_percent": {"Ga 4p": 47, "Ba 5d": 22, "Zn 3d": 1, "Ga 4s": 1, "the rest": 28}, "states_at_the_fermi_level_per_eV_per_atom_of_its_element": {"Ba 5d": 0.55, "Zn 3d": 0.012, "Ga 4s": 0.023, "Ga 4p": 0.77}}, "structure": {"cell": {"a": 8.075, "c": 4.272}, "sites": [["Ba", "2c", "1/3", "2/3", 0], ["Zn", "3f", 0.1803, 0, 0], ["Zn", "3g", 0.711, 0, 0.5], ["Ga", "3g", 0.3504, 0, 0.5]], "relaxed_in": "r²SCAN", "starting_structure": "a calculated one from the Alexandria database"}, "ground_state": {"method": "r²SCAN", "program": "our DFT code", "energy_above_hull_meV_per_atom": 102, "magnetic_order": "none"}, "notes_on_the_results": {"notes": ["Within 1.5 eV of the Fermi level the density of states, per eV and atom and averaged over about 0.1 eV, is highest (0.72) at −0.85 eV. It stays above half of that from −1.18 to +0.53 eV. Within 1.5 eV of the Fermi level it is lowest (0.18) at +1.15 eV."]}, "run_times": {"this_property": ["Our DFT code, r²SCAN single point with density of states, 2 runs (11 atoms, 200 k-points, 1,500-point k-mesh for the density of states): 23 to 28 s each on 16 vCPUs (AMD EPYC).", "Of these, the runs added for the analysis of the shells (methods run: r²SCAN) used 7.5 vCPU-minutes.", "Of these, the runs added for the analysis of the Fermi level (methods run: r²SCAN) used 6.1 vCPU-minutes.", "A calculation may also rest on runs that weren't added for it."]}}